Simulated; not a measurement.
{"formula": "CuMgPdF6", "space_group": "P4_2nm", "property": "Bader charges", "method": {"name": "r²SCAN+U (U = 3 eV on Cu), with Bader's analysis of the density", "program": "our DFT code", "known_error": "In our tests on over 100 crystals, our DFT code's and VASP's mean charges of an element differed by 0.01 e in the median, and by about 0.3 e at most, in perchlorates, where our DFT code's match a calculation with all the electrons."}, "notes": ["A Bader charge is not an oxidation state: in a salt it's usually smaller, and in an alloy it also counts how the atoms share the space.", "Our own script averages the atoms' charges, and gives any maximum of the density on a bond between two like atoms of a non-metal or metalloid to those atoms.", "The remaining notes are on the crystal's structure and ground state.", "r²SCAN+U can choose the wrong magnetic order, or give one to a crystal that really has none.", "Where Cu is beyond divalent, the gap and the moments can be false: r²SCAN with a U gave both to LaCuO₃, whose films are paramagnetic metals (Wang et al., arXiv:2504.07369, 2025)."], "caution": "The crystal's structure or ground state is in some doubt; see the notes after the results.", "values": {"mean_charges_e": {"Cu": 1.47, "Mg": 1.8, "Pd": 1.34, "F": -0.77}, "mean_basin_volumes_Å3": {"Cu": 8.9, "Mg": 4.6, "Pd": 14.6, "F": 13.3}}, "structure": {"cell": {"a": 4.726, "c": 9.67}, "sites": [["Cu", "2a", 0, 0, 0], ["Mg", "2a", 0, 0, 0.3356], ["Pd", "2a", 0, 0, 0.669], ["F", "4c", 0.1838, 0.1838, 0.174], ["F", "4c", 0.2104, 0.2104, 0.4913], ["F", "4c", 0.2073, 0.2073, 0.8421]], "relaxed_in": "r²SCAN+U (U = 3 eV on Cu)", "starting_structure": "a calculated one from the Alexandria database"}, "ground_state": {"method": "r²SCAN+U", "program": "our DFT code", "energy_above_hull_meV_per_atom": 33, "magnetic_order": "antiferromagnetic", "kind_of_order_is_decided_in_this_method": false}, "notes_on_the_results": {"notes": ["The remaining notes are on the crystal's structure and ground state.", "The magnetic order is undecided, since the lowest states are too close to rank with confidence.", "The crystal has moments on Pd, which has no U, and in our tests on such compounds the gap in r²SCAN+U was typically a third of HSE06's."]}, "run_times": {"this_property": ["Our DFT code, r²SCAN+U single point with Bader charges (18 atoms, 192 k-points, spin-polarised): 34 s on 16 vCPUs (AMD EPYC)."]}}